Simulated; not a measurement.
{"formula": "BaAuGe", "space_group": "P6_3/mmc", "property": "a calculation that gave no result", "of": {"calculation": "magnetocrystalline anisotropy", "settings": {"functional": "r2SCAN", "self-consistent": false}}, "method": {"name": "magnetocrystalline anisotropy, for the crystal as relaxed in r²SCAN", "program": "dft"}, "caution": "The crystal's structure or ground state is in some doubt; see the notes after the results.", "structure": {"cell": {"a": 4.463, "c": 9.82}, "sites": [["Ba", "2a", 0, 0, 0], ["Au", "2c", "1/3", "2/3", 0.25], ["Ge", "2d", "1/3", "2/3", 0.75]], "relaxed_in": "r²SCAN", "starting_structure": "a calculated one from the Alexandria database"}, "ground_state": {"method": "r²SCAN", "program": "dft", "energy_above_hull_meV_per_atom": 35, "magnetic_order": "ferromagnetic", "kind_of_order_is_decided_in_this_method": false}, "notes_on_the_results": {"notes": ["The anisotropy is not settled, since the spins' response to spin–orbit coupling could not be solved.", "The remaining notes are on the crystal's structure and ground state.", "The magnetic order is undecided, since the lowest states are too close to rank with confidence. DFT often gives a metal weak moments that the real one lacks, so this one's may not be real."]}, "run_times": {"this_calculation": ["r²SCAN single point with force-theorem magnetic anisotropy, stopped by an error (6 atoms, 324 k-points, spin-polarised): 11 s on 16 vCPUs (AMD EPYC)."]}}